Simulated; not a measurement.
{"material": "P2₁/c MoO₂(010) on P-6m2 MoP(0001)", "family": "joints between two conductors", "design": {"substrate": "MoP", "film": "MoO2", "fit": 1}, "method": "One abrupt interface between two stoichiometric slabs in vacuum, at 0 K, with the film strained to the substrate. Indices are on the axes of each space group's standard setting. Each crystal was relaxed beforehand in r²SCAN+rVV10 in VASP. The learned potential PET-MAD ranked its faces and endings, and with D3 chose the arrangement, and but for magnetic metals and some other magnets set the film's thinning and inner displacements and each slab's far face, which DFT holds as they are. r²SCAN+rVV10 in our DFT code (PAW, 480 eV, dipole correction) relaxed up to 6 Å on each side of the interface, and the same atoms of each slab alone, for up to three pairs of endings. The values are those of the pair with the highest work of separation less the cost of its two cuts, which is the potential's less what the bare slabs gain in DFT.", "check_against_measurements": {"summary": "The works were compared with published values for 30 pairs. The 6 pairs of solid elements, whose values rest on estimated surface energies, were 0.27 J/m² off (root mean square), but the 24 of a metal on a carbide, nitride or boride, mostly measured as liquid drops and then raised by 28% (the median by which the solid metals' calculated surface energies exceed their liquids' measured surface tensions), were 1.3 J/m² too high on average, and their differences hardly beat predicting none (1.15 against 1.26 J/m²). The work functions of 41 faces, nearly all of elements, were 0.31 eV off, and 0.11 eV too low on average. Works between other compounds, and the distance, are unchecked. About a fifth of the library was added after this comparison: most of its magnets, ordered alloys and semimetals, every crystal of over 24 atoms, and those with Pr, Nd or a noble gas.", "properties": {"work of separation": {"bar": "missed, with an error in a change of 1.18 J/m², against a bar of 0.45 and 1.44 for predicting no change", "least_change_taken_as_resolved": "1.45 J/m²"}, "contact potential": {"bar": "missed, with an error in a change of 0.41 eV, against a bar of 0.30 and 0.82 for predicting no change", "least_change_taken_as_resolved": "0.45 eV"}}}, "warnings": ["MoO₂ is taken to have no magnetic order, and so has no spin here, whether or not r²SCAN would give it a moment.", "Nothing tests how far the two crystals would react in time, or whether this interface could be grown. Other faces, endings or oxygen contents can give very different values."], "substrate": {"formula": "MoP", "space_group": "P-6m2", "lattice_lengths_A": [3.229, 3.229, 3.18], "face": "(0001)", "cells_in_the_ending": 1, "outer_planes_before_relaxing": "Mo, P at 1.6 Å", "on_the_relaxed_bare_face": "each element's outermost atom lies at a depth of 0.0 Å for Mo and 1.4 Å for P", "bare_work_function_eV": 4.23}, "film": {"formula": "MoO2", "space_group": "P2_1/c", "lattice_lengths_A": [5.534, 4.865, 5.636], "face": "(010)", "cells_in_the_ending": 1, "outer_planes_before_relaxing": "O₂, Mo₂ at 1.1 Å, O₂ at 2.1 Å, O₂ at 2.5 Å", "on_the_relaxed_bare_face": "each element's outermost atom lies at a depth of 0.0 Å for O and 1.3 Å for Mo", "note": "The lattice lengths are the unstrained crystal's, and the bare levels the strained film's.", "bare_work_function_eV": 6.12}, "fit": "1 cell of MoO₂(010) on 3 of MoP(0001), with [101] along [1-100], in 27.1 Å² and 54 atoms; the film is strained by +1.3% and −0.8% in the plane and −0.2% along its normal", "values": {"work_of_separation_J_per_m2": 3.56, "shortest_distance_across_A": 1.95, "contact_potential_eV": 1.89}, "standard_errors": {}, "definitions": {"work_of_separation_J_per_m2": "The energy to part the interface into two relaxed slabs, with the film still strained.", "shortest_distance_across_A": "The shortest distance between an atom of the substrate and one of the film.", "contact_potential_eV": "The film's work function less the substrate's, on the bare faces that join."}, "search": ["the learned potential PET-MAD, with D3's dispersion, relaxed 32 placings of 2 pairs of endings, and has a work of separation of 3.38 J/m² for this one", "MoP ends, before relaxing and in one cell of its face, in Mo, P at 1.6 Å", "MoO₂ ends, before relaxing and in one cell of its face, in O₂, Mo₂ at 1.1 Å, O₂ at 2.1 Å, O₂ at 2.5 Å"], "other_endings": [], "bonding": "shortest distance across 1.95 Å (O–Mo, the film's atom first); contacts within 1.17 times their covalent radii and 0.7 Å of both atoms' shortest: O–Mo 11.1 per nm² at 1.95–2.15 Å, Mo–Mo 7.4 per nm² at 2.69–2.73 Å", "structure": {"cell_A": [[0.0, 5.593, 0.0], [-4.844, -2.797, 0.0], [0.0, 0.0, 38.4]], "symbols": "P Mo P Mo P Mo P Mo P Mo P Mo P Mo P Mo P Mo P Mo P Mo P Mo O O Mo Mo O O O O Mo Mo O O O O Mo Mo O O O O Mo Mo O O O O Mo Mo O O", "substrate_atoms": 24, "positions_from_the_learned_potential_A": [[-3.23, 1.86, 6.98], [-3.23, -0.0, 8.57], [-3.23, 1.86, 10.16], [-3.23, 0.0, 11.75], [-3.23, 1.87, 13.34], [-3.23, 0.01, 14.92], [-3.25, 1.88, 16.61], [-3.26, 0.05, 18.1], [-4.84, -0.93, 6.98], [-0.0, 5.59, 8.57], [-4.84, -0.93, 10.16], [0.0, 0.0, 11.75], [-0.0, 1.86, 13.34], [-4.84, 2.79, 14.93], [-4.78, -0.96, 16.51], [-0.21, -0.02, 18.1], [-1.61, 4.66, 6.98], [-1.62, 2.79, 8.57], [-1.61, 4.66, 10.16], [-1.61, 2.8, 11.75], [-1.61, 4.66, 13.34], [-1.62, 2.79, 14.92], [-1.67, -0.92, 16.5], [-1.45, 2.82, 18.0], [-0.38, 2.71, 31.42], [-4.78, 2.77, 31.12], [-0.52, 4.05, 30.08], [-0.41, 1.45, 29.98], [-1.58, 0.02, 29.22], [-1.69, 2.73, 29.14], [-4.06, 1.34, 28.76], [-3.9, -1.36, 28.69], [-2.88, 0.15, 27.67], [-3.0, 2.62, 27.61], [-1.96, 4.14, 26.73], [-1.8, 1.43, 26.61], [-4.24, 0.02, 26.31], [-4.39, 2.75, 26.22], [-0.59, 4.02, 25.27], [-0.43, 1.54, 25.19], [-1.51, 0.02, 24.33], [-1.67, 2.75, 24.22], [-4.08, 1.35, 23.86], [-3.92, -1.38, 23.76], [-2.84, 0.14, 22.86], [-2.99, 2.62, 22.76], [-1.9, 4.17, 21.94], [-1.7, 1.39, 21.9], [-4.15, 0.03, 21.36], [-4.32, 2.74, 21.3], [-0.58, 4.02, 20.37], [-0.48, 1.55, 20.32], [-1.71, -0.01, 19.56], [-2.02, 2.71, 19.86]], "relaxed_positions_A": [[-3.23, 1.86, 6.98], [-3.23, -0.0, 8.57], [-3.23, 1.86, 10.16], [-3.23, 0.0, 11.75], [-3.23, 1.86, 13.33], [-3.24, 0.02, 14.92], [-3.25, 1.86, 16.59], [-3.2, 0.04, 18.07], [-4.84, -0.93, 6.98], [-0.0, 5.59, 8.57], [-4.84, -0.93, 10.16], [0.0, 0.0, 11.75], [-0.0, 1.87, 13.34], [-4.84, 2.79, 14.94], [-4.8, -0.96, 16.54], [-0.22, -0.03, 18.15], [-1.61, 4.66, 6.98], [-1.62, 2.79, 8.57], [-1.61, 4.66, 10.16], [-1.61, 2.8, 11.75], [-1.62, 4.66, 13.34], [-1.62, 2.79, 14.92], [-1.66, -0.94, 16.5], [-1.5, 2.81, 17.99], [-0.37, 2.73, 31.43], [-4.77, 2.79, 31.12], [-0.51, 4.07, 30.09], [-0.39, 1.47, 29.98], [-1.57, 0.04, 29.22], [-1.67, 2.75, 29.14], [-4.05, 1.36, 28.76], [-3.89, -1.34, 28.69], [-2.87, 0.17, 27.67], [-2.99, 2.65, 27.61], [-1.95, 4.16, 26.73], [-1.78, 1.45, 26.62], [-4.23, 0.04, 26.31], [-4.38, 2.77, 26.22], [-0.58, 4.04, 25.27], [-0.42, 1.57, 25.19], [-1.5, 0.04, 24.34], [-1.67, 2.76, 24.23], [-4.08, 1.36, 23.85], [-3.91, -1.35, 23.76], [-2.84, 0.15, 22.85], [-2.98, 2.64, 22.76], [-1.89, 4.21, 21.96], [-1.65, 1.41, 21.94], [-4.12, 0.05, 21.33], [-4.3, 2.75, 21.34], [-0.56, 4.05, 20.4], [-0.45, 1.54, 20.33], [-1.7, 0.0, 19.61], [-1.99, 2.73, 19.88]], "largest_force_eV_per_A": 0.072}, "run_times": ["structure search with the learned potential PET-MAD and D3 (54 atoms): 94 s on 16 vCPUs (Intel Xeon).", "r²SCAN+rVV10 relaxation of a slab in our DFT code, 3 runs (24 to 54 atoms): 57 to 240 s each on 16 vCPUs (Intel Xeon).", "r²SCAN+rVV10 single point of a slab in our DFT code, 3 runs (24 to 54 atoms): 45 to 182 s each on 16 vCPUs (Intel Xeon)."]}